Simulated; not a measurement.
{"formula": "MnFe3", "space_group": "P6_3/mmc", "property": "relaxed structure and formation energy", "method": {"name": "r²SCAN", "program": "dft", "known_error": "On magnetic metals in our tests, it missed measured formation enthalpies by 0.08 eV per atom and volumes by 2% on average. Its competing phases and elements may have used one too. Put on one zero, their energies agreed within 0.13 meV per atom in nine of ten, but about one magnetic run in fifty ended in another state."}, "notes": ["A learned potential took the relaxation's first steps, and DFT finished it. No distortion of lower symmetry was looked for, except any that an order of spins or orbitals brings, so the crystal may be unstable against one.", "The hull is built from a list of measured and predicted phases of these elements, in the same method. Most of those were relaxed by a learned potential and then loosely by DFT, which in a few left the potential's cell as it was.", "In our tests the cohesive energies of 22 transition metals missed by 0.4 eV per atom on average, and a compound carries its elements' errors in proportion.", "The states at the Fermi level are averaged over about 0.1 eV.", "The formation energy is relative to antiferromagnetic δ-Mn (lower in r²SCAN than its usual form) and ferromagnetic bcc Fe.", "r²SCAN puts the magnetic metals Cr, Fe and Co too low in energy beside many of their compounds, so one that has been made can seem unstable, most of all where that element is among its competing phases. In our tests, the formation energies of CoSb, Co₂P, Zr₂Co, HfCo₂, FeGe, FeSi and Cr₃Si lay about 0.1 to 0.2 eV per atom above measured ones, but those of Pt's alloys with Cr or Fe (CrPt₃, FePt, FePt₃ and Fe₃Pt) lay about as far below.", "r²SCAN can give a metal moments that are too large, or that the real one lacks, and can choose the wrong order."], "values": {"formation_energy_eV_per_atom": 0.164, "energy_above_hull_meV_per_atom": 164, "cohesive_energy_eV_per_atom": 4.14, "band_gap_eV": 0.0, "states_at_fermi_level_per_eV_per_atom": 0.86, "unenhanced_sommerfeld_coefficient_mJ_per_K2_per_mol_of_atoms": 2.02, "density_g_per_cm3": 7.65, "volume_Å3_per_atom": 12.07, "magnetic_order": "ferrimagnetic", "kind_of_order_is_decided_in_this_method": true, "net_moment_μB_per_formula_unit": 3.01, "dimensions_of_bonding": 3, "is_polar": false, "nearest_neighbours_Å": {"Fe–Fe": 2.46, "Mn–Fe": 2.59}, "neighbours": {"Mn": "12 Fe (6 at 2.59 and 6 at 2.61 Å) [anticuboctahedron]", "Fe": "8 Fe (2 at 2.46, 4 at 2.52 and 2 at 2.71 Å) and 4 Mn (2 at 2.59 and 2 at 2.61 Å) [anticuboctahedron]"}, "shortest_distances_of_other_pairs_Å": {"Mn–Mn": 3.64}, "lowest_mixture_of_other_formulas": [{"formula": "Fe", "share_of_atoms": 0.75}, {"formula": "Mn", "share_of_atoms": 0.25}], "energy_above_that_mixture_meV_per_atom": 164}, "structure": {"cell": {"a": 5.168, "c": 4.175}, "sites": [["Mn", "2c", "1/3", "2/3", 0.25], ["Fe", "6h", 0.8414, 0.6828, 0.25]], "relaxed_in": "r²SCAN", "before_relaxation": {"source": "a calculated one from the Open Quantum Materials Database", "space_group": "P6_3/mmc", "cell": {"a": 4.957, "c": 3.951}, "sites": [["Mn", "2c", "1/3", "2/3", 0.25], ["Fe", "6h", 0.8367, 0.6734, 0.25]]}}, "notes_on_the_results": {"notes": ["Another structure of this formula, one from the Materials Project in space group P4/mmm, lies 85 meV per atom below the crystal. That structure has a formation energy of 0.080 eV per atom and 12.1 Å³ per atom, and is listed with 4 atoms in its primitive cell. On its own mesh of k-points, that structure's gap is zero in r²SCAN.", "The relaxed crystal is itself among the listed phases, one built by analogy with a form of ReFe₃."]}, "run_times": {"relaxation_and_ground_state": ["The learned potential PET-OMat, first guess at the structure, which DFT may not use (8 atoms): 7 s on 4 vCPUs (Intel Xeon).", "r²SCAN single point, 18 runs (8 atoms, spin-polarised): from 9 s (150 k-points) to 33 s (576 k-points, light settings) on 4 vCPUs (AMD EPYC), summing to 5.4 min.", "r²SCAN single point, 6 runs (16 atoms, spin-polarised, light settings): from 9 s (320 k-points) to 29 s (384 k-points) on 16 vCPUs (AMD EPYC), summing to 79 s.", "r²SCAN relaxation, 5 runs (8 atoms, spin-polarised): from 7 s (441 k-points, 4 steps) to 14 s (1,200 k-points, 5 steps) on 16 vCPUs (AMD EPYC), summing to 54 s.", "r²SCAN single point with band energies (8 atoms, 1,200 k-points, bands at 209 k-points, spin-polarised): 13 s on 16 vCPUs (AMD EPYC).", "Together these used 61 vCPU-minutes."]}}